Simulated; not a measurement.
{"fragment": "SiH3F", "formula": "SiH3F", "face": "Ir(111)", "about": "Part of a network of reactions for the thermal atomic layer deposition of Ir on itself. The slab was cut from the crystal at rev-vdW-DF2's lattice (a = 3.859 Å), and is 11.1 Å thick, with its lowest 67% of atoms held. In rev-vdW-DF2's tests of this slab with Cl, CO and an adatom, a finer k-mesh than the energies' moved an energy of adsorption by up to 0.02 eV (1.0%), a wider cell (where the site was the same) by 0.05 eV (2.3%), and more held layers by 0.06 eV (2.9%), where the percentages are of those energies' mean size.", "method": "Plane-wave PAW DFT. rev-vdW-DF2 made the structures and vibrations, from starts that learned potentials proposed, and r²SCAN+rVV10, optB88-vdW and RPBE are single points on those structures. optB88-vdW is close kin to rev-vdW-DF2, so their agreement shows little, and RPBE has no dispersion, so it binds large fragments too weakly. A star marks what is adsorbed. Each fragment is alone in its cell on a clean face, where a film that grows is crowded and rough. Energies are electronic, with no zero-point energy unless they say so. The slab is Ir96, with its lowest 64 atoms held, in a cell of 1.03 nm² by 30 Å, with a dipole correction. Its k-mesh is 2×2 shifted for structures and 3×3 shifted for energies, which are extrapolated from a Gaussian smearing of 0.2 eV. Each energy had a search for lower electronic states. rev-vdW-DF2's also tested for a magnet, and the other methods have spin only where it found one. Free molecules and solids were relaxed in rev-vdW-DF2 too, in cells and meshes of their own, and each method has one cutoff for them and the slab. Atoms count as bonded within 1.22 times the sum of their covalent radii plus 0.1 Å, and hollows of different stacking aren't told apart. Wavenumbers are with the slab held still, so by the reduced mass the stretch of a bond to one of its atoms is too low, by up to about half where that atom is much the lighter.", "search": "The learned potential PET-MAD relaxed 40 starts, which were made by bringing the free molecule down onto the face, so a form that lies behind a barrier isn't among them. It then tried 16 changes to the lowest. Another learned potential relaxed 96 more starts. DFT relaxed 4 of the proposed structures.", "known_errors": ["Against 9 binding energies of H, O and small molecules on Ru, Rh and Ir, derived from measurements, the mean absolute error was 0.33 eV (29% of the mean size) in rev-vdW-DF2, 0.49 (43%) in r²SCAN+rVV10, 0.33 (29%) in optB88-vdW and 0.29 (25%) in RPBE. In rev-vdW-DF2, all of them were too strong. RPBE's error is mostly that of NH₃ and two alkanes, which it binds too weakly or not at all. In rev-vdW-DF2, 7 differences between them of over 0.2 eV (0.61 on average) were 25% off, and 100% had the right sign. So rev-vdW-DF2 missed our pass mark (0.2 eV and 25%, with differences under 50% off and 85% right in sign). Trends between faces are barely tested. No measured case had a halogen, a precursor or a large ligand, or was on Mo or a compound.", "A random 75 early fragments were searched again, about three times as hard and from another seed. In rev-vdW-DF2 that found a state over 0.1 eV lower (3% of a mean formation energy) in 6 of them, by at most 0.8 eV. The larger ones among them had had about 50 to 65 starts on PET-MAD, where later ones have 112."], "first_starts_that_became_something_else_on_PET-MAD": {"SiHF* + 2 H*": 29, "SiF* + 3 H*": 5, "SiH2F* + H*": 4}, "outcome": "No minimum was found in which it stays whole. In rev-vdW-DF2 the lowest of its starts relaxed to SiHF* + 2 H*.", "run_times": ["a search for a fragment's poses with the learned potential PET-MAD (101 atoms): 570 s on 16 vCPUs (Intel Xeon).", "relaxations with a learned potential, and not DFT (101 atoms): 24 s on one shared H100.", "rev-vdW-DF2 relaxation of a slab, 5 runs (96 to 101 atoms): 58 to 801 s each on 16 vCPUs (AMD EPYC, Intel Xeon).", "rev-vdW-DF2 single point on a slab, with a search for lower electronic states, 2 runs (96 atoms): 37 to 456 s each on 16 vCPUs (AMD EPYC).", "r²SCAN+rVV10 single point on a slab, with a search for lower electronic states (96 atoms): 276 s on 16 vCPUs (AMD EPYC).", "optB88-vdW single point on a slab, with a search for lower electronic states (96 atoms): 70 s on 16 vCPUs (AMD EPYC).", "RPBE single point on a slab, with a search for lower electronic states (96 atoms): 52 s on 16 vCPUs (AMD EPYC)."]}